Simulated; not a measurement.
{"formula": "LaYTe6", "space_group": "Amm2", "property": "relaxed structure and formation energy", "method": {"name": "r²SCAN+rVV10", "program": "dft", "known_error": "On layered crystals in our tests, it missed measured formation enthalpies by 0.08 eV per atom and volumes by 1.9% on average. Its competing phases and elements may have used any of our builds. Put on one zero, their energies agreed within 0.13 meV per atom in nine of ten, but about one magnetic run in fifty ended in another state."}, "notes": ["The values with spin–orbit coupling rest on a further run, with no atom moved. All the others leave it out.", "The hull is built from a list of measured and predicted phases of these elements, in the same method. Most of those were relaxed by a learned potential and then loosely by DFT, which in a few left the potential's cell as it was.", "In our tests the cohesive energies of 22 transition metals missed by 0.4 eV per atom on average, and a compound carries its elements' errors in proportion.", "The states at the Fermi level are averaged over about 0.1 eV.", "A label such as Te1 counts that element's sites, in the structure's order.", "The formation energy is relative to double hcp La, hcp Y (ferromagnetic in r²SCAN+rVV10, unlike the real metal; the moments lower that metal by about 40 meV per Y atom) and trigonal Te.", "Our list of phases has no other structure of this formula, so none was compared."], "values": {"formation_energy_eV_per_atom": -1.16, "energy_above_hull_meV_per_atom": 7, "cohesive_energy_eV_per_atom": 4.11, "band_gap_eV": 0.0, "states_at_fermi_level_per_eV_per_atom": 0.2, "unenhanced_sommerfeld_coefficient_mJ_per_K2_per_mol_of_atoms": 0.48, "density_g_per_cm3": 6.62, "volume_Å3_per_atom": 31.16, "magnetic_order": "none", "formation_energy_with_spin_orbit_eV_per_atom": -1.155, "band_gap_with_spin_orbit_eV": 0.0, "states_at_fermi_level_with_spin_orbit_per_eV_per_atom": 0.21, "dimensions_of_bonding": 2, "is_polar": true, "nearest_neighbours_Å": {"Te–Te": 3.09, "Y–Te": 3.21, "La–Te": 3.24}, "neighbours": {"La": "9 Te at 3.24 to 3.42 Å", "Y": "9 Te at 3.21 to 3.33 Å", "Te1 and Te6": "4 Te at 3.09 Å and 2 Y at 3.31 to 3.33 Å", "Te2 and Te4": "4 Te at 3.09 Å and 2 La at 3.40 to 3.42 Å", "Te3": "4 Y at 3.21 Å and 1 La at 3.34 Å", "Te5": "1 Y at 3.22 Å and 4 La at 3.24 Å"}, "lowest_mixture_of_other_formulas": [{"formula": "LaTe3", "space_group": "Cmcm", "share_of_atoms": 0.5, "formation_energy_eV_per_atom": -1.253, "structure_is_from": "the Materials Project"}, {"formula": "YTe3", "space_group": "Cmcm", "share_of_atoms": 0.5, "formation_energy_eV_per_atom": -1.081, "structure_is_from": "the Materials Project"}], "energy_above_that_mixture_meV_per_atom": 7}, "structure": {"cell": {"a": 4.396, "b": 4.331, "c": 26.181}, "sites": [["La", "2a", 0, 0, 0], ["Y", "2b", 0.5, 0, 0.3389], ["Te", "2a", 0, 0, 0.2431], ["Te", "2a", 0, 0, 0.6002], ["Te", "2a", 0, 0, 0.8724], ["Te", "2b", 0.5, 0, 0.0999], ["Te", "2b", 0.5, 0, 0.4617], ["Te", "2b", 0.5, 0, 0.7432]], "relaxed_in": "r²SCAN+rVV10", "before_relaxation": {"source": "a calculated one from the Alexandria database", "space_group": "Amm2", "cell": {"a": 4.387, "b": 4.386, "c": 27.294}, "sites": [["La", "2a", 0, 0, 0], ["Y", "2b", 0.5, 0, 0.3446], ["Te", "2a", 0, 0, 0.2523], ["Te", "2a", 0, 0, 0.5964], ["Te", "2a", 0, 0, 0.8775], ["Te", "2b", 0.5, 0, 0.0964], ["Te", "2b", 0.5, 0, 0.4633], ["Te", "2b", 0.5, 0, 0.7523]]}}, "notes_on_the_results": {"notes": ["DFT reaches this structure both by itself and after a learned potential has taken the relaxation's first steps. No distortion of lower symmetry was looked for, except any that an order of spins or orbitals brings, so the crystal may be unstable against one.", "Through its 9 Te, La shares faces with 4 La, edges with 4 Y, and corners with 4 La. Through its 9 Te, Y shares faces with 4 Y, edges with 4 La, and corners with 4 Y.", "The strongest bonds, judged by their lengths, form layers, and the shortest contact between those is Te–Te at 4.32 Å.", "No lower state came from starting with parallel spins."]}, "run_times": {"relaxation_and_ground_state": ["The learned potential PET-MAD, first guess at the structure, which DFT may not use (8 atoms): 14 s on 4 vCPUs (AMD EPYC).", "r²SCAN+rVV10 single point, 5 runs (8 atoms): from 12 s (140 k-points, light settings) to 24 s (140 k-points, spin-polarised, light settings) on 4 vCPUs (AMD EPYC), summing to 99 s.", "r²SCAN+rVV10 relaxation, 3 runs (8 atoms): from 13 s (72 k-points, 5 steps) to 36 s (480 k-points, 8 steps) on 16 vCPUs (AMD EPYC), summing to 72 s.", "r²SCAN+rVV10 relaxation (8 atoms, 54 k-points, 6 steps): 34 s on 4 vCPUs (AMD EPYC).", "r²SCAN+rVV10 single point with band energies (8 atoms, 243 k-points, bands at 182 k-points): 16 s on 16 vCPUs (AMD EPYC).", "r²SCAN+rVV10 single point with density of states (8 atoms, 100 k-points, 800-point k-mesh for the density of states): 14 s on 16 vCPUs (AMD EPYC).", "r²SCAN+rVV10+SOC single point with density of states (8 atoms, 100 k-points, 800-point k-mesh for the density of states): 42 s on 16 vCPUs (AMD EPYC).", "Together these used 48 vCPU-minutes."]}}